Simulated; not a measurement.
{"formula": "Sc6Co5Ru", "space_group": "Immm", "property": "altermagnetism and spin splitting", "method": {"name": "r²SCAN", "program": "dft", "known_error": "Its classing of a given order agreed with a second analysis for all 137 antiferromagnets in our tests, so it is as sure as the calculated order and structure."}, "notes": ["The remaining notes are on the crystal's structure and ground state.", "r²SCAN puts the magnetic metals Cr, Fe and Co too low in energy beside many of their compounds, so one that has been made can seem unstable, most of all where that element is among its competing phases.", "r²SCAN can give a metal moments that are too large, or that the real one lacks, and can choose the wrong order."], "caution": "The crystal's structure or ground state is in some doubt; see the notes after the results.", "structure": {"cell": {"a": 4.441, "b": 6.33, "c": 13.337}, "sites": [["Sc", "4g", 0, 0.2496, 0], ["Sc", "8l", 0, 0.25, 0.3333], ["Co", "2b", 0, 0.5, 0.5], ["Co", "4i", 0, 0, 0.167], ["Co", "4j", 0.5, 0, 0.3328], ["Ru", "2c", 0.5, 0.5, 0]], "relaxed_in": "r²SCAN", "starting_structure": "a calculated one from the Alexandria database"}, "values": {"is_altermagnet": false, "largest_spin_moment_within_a_sphere_μB": 1.2}, "ground_state": {"method": "r²SCAN", "program": "dft", "energy_above_hull_meV_per_atom": 10, "magnetic_order": "antiferromagnetic"}, "notes_on_the_results": {"notes": ["In the calculated order, spins are opposed in half of the Co2–Co3 pairs at 3.13 Å and in half of the Co1–Co2 pairs at 3.15 Å. An element's sites are numbered as they come in the structure. The real crystal's pattern can be another.", "It isn't an altermagnet, since a translation takes one spin's atoms to the other's, which makes the two spins' bands the same at every k-point. None of the orders that were searched is one.", "The remaining notes are on the crystal's structure and ground state.", "In its magnetic order, a distortion strains the crystal by up to 1.2% and shifts atoms by up to 0.02 Å, which is averaged out in the structure that is given."]}}